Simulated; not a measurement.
{"formula": "MgIrTlH6", "space_group": "P312", "property": "refractive index and optical absorption", "method": {"name": "r²SCAN by independent particles, moved to HSE06's gap, without excitons, local fields, phonons or spin–orbit coupling", "program": "dft", "known_error": "In our tests on 54 crystals with direct gaps over 1.2 eV, it missed the refractive index measured below the gap by 3% on average, while Abbe numbers were about a quarter too high, and absorption near the edge was often only half the measured."}, "notes": ["If p, d or f levels of Ir and Tl form a band edge, spin–orbit coupling mixes them, which can brighten a weak or forbidden transition, though not one that parity forbids, and can shrink the spread between polarisations.", "The onsets share the error of HSE06's gap. In our tests on nine compounds of Pd, Pt or Ir without moments, none an oxide, fluoride or chloride, HSE06 missed the measured gap by 0.3 eV on average, either way.", "Coordinates of k are in the reciprocal axes of the conventional cell.", "The remaining notes are on the crystal's structure and ground state.", "The gap in r²SCAN is typically 20 to 30% too narrow, by our tests.", "With spin–orbit coupling a gap in r²SCAN is usually too narrow, so it needn't be nearer the real one than the gap without."], "caution": "Some of these results are doubtful; see the notes after them.", "structure": {"cell": {"a": 4.743, "c": 5.798}, "sites": [["Mg", "1a", 0, 0, 0], ["Ir", "1c", "1/3", "2/3", 0], ["Tl", "1f", "2/3", "1/3", 0.5], ["H", "6l", 0.0522, 0.3963, 0.1777]], "relaxed_in": "r²SCAN", "starting_structure": "a calculated one from the Alexandria database"}, "values": {"refractive_index_at_long_wavelengths": 2.22, "electronic_permittivity": 4.91, "refractive_index_at_589_nm": 2.32, "refractive_index_at_589_nm_by_polarisation": {"across c": 2.26, "along c": 2.44}, "birefringence_at_long_wavelengths": 0.152, "birefringence_at_589_nm": 0.184, "abbe_number": null, "onset_of_direct_absorption_at_1_per_μm_eV": 3.56, "onset_above_band_gap_eV": 1.15, "onset_of_direct_absorption_at_10_per_μm_eV": 4.25, "direct_absorption_at_589_nm_per_μm": 0, "efficiency_of_an_ideal_solar_cell_0.5_μm_thick_by_direct_absorption_percent": 0.7}, "ground_state": {"method": "r²SCAN", "program": "dft", "energy_above_hull_meV_per_atom": 27, "magnetic_order": "none"}, "notes_on_the_results": {"notes": ["Every transition is moved up by 0.85 eV, which makes the least direct gap 3.44 eV, as in HSE06. The band gap in HSE06 is 2.40 eV, and without phonons nothing is absorbed between the two.", "The transition across r²SCAN's least direct gap, at a point near k = (0.67, −0.33, 0.48), is weak: its Kane energy 2|p|²/m is 0.23 eV, as a mean over polarisations (0.04 across c and 0.59 along c). That is summed over the 2 transitions within about 0.03 eV of the lowest. The first transition at that point whose mean Kane energy is 1 eV or more lies 1.74 eV higher.", "Some polarisation reaches 1 per μm at 3.48 eV, and at 3.64 eV all of them do, a spread of 0.16 eV. By axis, it is first reached at 3.64 eV across c and 3.48 eV along c.", "Up to 10 eV, the mean ε₂, smoothed by 0.1 eV, has peaks of 8.7 at 5.1 eV and 8.6 at 5.7 eV.", "The mean index rises by 0.0820 from 656 to 486 nm, for an Abbe number of 16.1, which doesn't count, since with phonons the crystal would absorb some of that light across its indirect gap.", "Sunlight (AM1.5G) offers 7.5 mA/cm² above the band gap of 2.40 eV, of which a film 500 nm thick on a mirror, with no reflection at its front, absorbs 0.4 by direct transitions. With only the radiative loss of a perfect absorber with that gap, a film's efficiency would be 0.7%. With so indirect a gap a real film also absorbs with a phonon's help, as silicon does, and could be far more efficient.", "Spin–orbit coupling, which is left out, narrows the least direct gap by 0.53 eV, and may move the onsets by as much. A solar cell's efficiency could be far from this one."]}, "run_times": {"this_property": ["HSE06 single point with band energies (9 atoms, 81 k-points, bands at 4 k-points): 14 s on 16 vCPUs (Intel Xeon).", "r²SCAN single point with independent-particle optics (9 atoms, 180 k-points, 54 bands, k·p interpolation between the k-points): 38 s on 4 vCPUs (Intel Xeon).", "r²SCAN single point with independent-particle optics (9 atoms, 180 k-points, 1 k-point for the optics, 20 empty bands): 12 s on 4 vCPUs (Intel Xeon).", "Together these used 7.1 vCPU-minutes."]}}